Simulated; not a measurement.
{"formula": "Am2Ta2O7", "space_group": "Fd-3m", "property": "Bader charges", "method": {"name": "r²SCAN, with Bader's analysis of the density", "program": "our DFT code", "known_error": "In our tests on over 100 crystals, our DFT code's and VASP's mean charges of an element differed by 0.01 e in the median, and by about 0.3 e at most, in perchlorates, where our DFT code's match a calculation with all the electrons."}, "notes": ["A Bader charge is not an oxidation state: in a salt it's usually smaller, and in an alloy it also counts how the atoms share the space.", "Our own script averages the atoms' charges, and gives any maximum of the density on a bond between two like atoms of a non-metal or metalloid to those atoms.", "Electrons between the atoms, as in an electride, count as an atom's unless the density has a maximum there.", "The values leave out spin–orbit coupling.", "The remaining notes are on the crystal's structure and ground state.", "Nearly all the compounds of Am from which the hull is built are copies of like elements' compounds, so a missing competing phase is likelier than usual.", "A partly filled 5f shell has several states in r²SCAN, and a calculation can end in one that is up to 0.1 eV per atom above the lowest, with another gap and another ranking of the magnetic orders. In our tests against measurement, r²SCAN bound trivalent americium too weakly, by about 0.8 eV for each Am atom, and tetravalent by 0.4. So it can make americium divalent where it really isn't.", "The ground state's moments on americium are the spins alone, without the orbital moments that spin–orbit coupling brings. In trivalent americium, the usual kind, the orbital moment cancels the spin, so americium may really have no moment.", "r²SCAN puts the filled 5f levels of americium too high and the empty ones too low, which can close a gap, and then makes its magnetic order unreliable.", "Without a U, r²SCAN can turn an insulating oxide or halide with moments into a metal.", "r²SCAN can give a metal moments that are too large, or that the real one lacks, and can choose the wrong order."], "values": {"mean_charges_e": {"Am": 1.75, "Ta": 2.92, "O": -1.33}, "mean_basin_volumes_Å3": {"Am": 19.4, "Ta": 9.4, "O": 13.2}}, "structure": {"origin_choice": 2, "cell": {"a": 10.625}, "sites": [["Am", "16c", 0, 0, 0], ["Ta", "16d", 0.5, 0.5, 0.5], ["O", "8a", 0.125, 0.125, 0.125], ["O", "48f", 0.4334, 0.125, 0.125]], "relaxed_in": "r²SCAN", "starting_structure": "a guess, made by putting other elements into another crystal's structure, with its cell estimated from like compounds, by learned potentials and a fit to DFT's volumes"}, "ground_state": {"method": "r²SCAN", "program": "our DFT code", "energy_above_hull_meV_per_atom": 26, "magnetic_order": "ferromagnetic"}, "notes_on_the_results": {"notes": ["The remaining notes are on the crystal's structure and ground state.", "The crystal lies 26 meV per atom above another structure of this formula, one built by analogy with a form of Eu₂Ta₂O₇, in space group Cmcm."]}, "run_times": {"this_property": ["Our DFT code, r²SCAN single point with Bader charges (22 atoms, 8×8×8 k-mesh, spin-polarised): 30 s on 16 vCPUs (Intel Xeon)."]}}